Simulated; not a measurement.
{"formula": "Nb4FeNi", "space_group": "P4/mcc", "property": "magnetic ground state among collinear orders", "method": {"name": "r²SCAN", "program": "dft", "known_error": "On metals of V to Ni other than oxides and halides in our tests, it told rightly whether a magnet has a net moment or is an antiferromagnet in 82 of 96, made strong magnets' net moments 14% too large on average, and gave moments to 13 of 22 that have no magnetic order. Its competing phases and elements may have used any of our builds. Put on one zero, their energies agreed within 0.13 meV per atom in nine of ten, but about one magnetic run in fifty ended in another state."}, "notes": ["The moments are spins alone, and a site's is that within a sphere whose radius is about 0.4 of its atom's shortest bond.", "The polarisation is averaged over about 0.1 eV.", "Moments that are too large can reverse the polarisation's sign, as they do in iron.", "r²SCAN puts the magnetic metals Cr, Fe and Co too low in energy beside many of their compounds, so one that has been made can seem unstable, most of all where that element is among its competing phases.", "In our tests r²SCAN made most magnetic metals' net moments too large, a few by over half. A weak moment can be several times too large, and even a large one may not be real."], "caution": "Some of these results are doubtful; see the notes after them.", "values": {"magnetic_order": "ferromagnetic", "kind_of_order_is_decided_in_this_method": true, "net_moment_μB_per_formula_unit": 0.93, "magnetisation_T": 0.12, "site_moments_μB": {"Nb": -0.11, "Fe": 1.78, "Ni": -0.12}, "spin_polarisation_at_fermi_level_percent": 8, "list_of_orders": [{"order": "parallel spins", "energy_meV_per_magnetic_atom": 0}, {"order": "spins opposed in none of the Fe–Fe pairs at 2.46 Å and 3/4 at 6.20 Å", "energy_meV_per_magnetic_atom": 12.2}, {"order": "spins opposed in none of the Fe–Fe pairs at 2.46 Å and all at 6.20 Å", "energy_meV_per_magnetic_atom": 12.4}, {"order": "spins opposed in none of the Fe–Fe pairs at 2.46 Å and half at 6.20 Å", "energy_meV_per_magnetic_atom": 13.9}, {"order": "spins opposed in all of the Fe–Fe pairs at 2.46 Å and none at 6.20 Å (1.3 μB on Fe)", "energy_meV_per_magnetic_atom": 210}]}, "structure": {"cell": {"a": 6.198, "c": 4.914}, "sites": [["Nb", "8m", 0.1591, 0.3409, 0], ["Fe", "2a", 0, 0, 0.25], ["Ni", "2c", 0.5, 0.5, 0.25]], "relaxed_in": "r²SCAN", "starting_structure": "a calculated one from the Alexandria database"}, "ground_state": {"method": "r²SCAN", "program": "dft", "energy_above_hull_meV_per_atom": 34}, "notes_on_the_results": {"notes": ["By their coarse meshes of k-points, the list's energies can be several meV off.", "This is the lowest state found from 16 collinear starts. The list's distances and energies, per Fe, are from rougher runs with fewer k-points, on the structure relaxed from parallel spins. With the two compared states relaxed and with the full k-points, the best other state (spins opposed in none of the pairs at 2.46 Å and all at 6.20 Å) lies 11.1 meV per Fe higher. The list leaves out further states, from +129 up."]}}